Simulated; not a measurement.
{"title": "A matched pair for the selective deposition of Mo: Mo(CO)₆, with Hhfac as the inhibitor, on Mo(110) and on SiO₂", "precursor": "Mo(CO)₆ [hexacarbonylmolybdenum]", "inhibitor": "Hhfac [hexafluoroacetylacetone (enol)]", "co-reactant": "H₂ [hydrogen]", "series": ["Selective deposition: Mo(CO)₆ [hexacarbonylmolybdenum], after each inhibitor, on two surfaces. The first is bare Mo(110), and the second is amorphous SiO₂ with 4.1 OH per nm²"], "method": "Plane-wave PAW DFT, on periodic slabs. Learned potentials quenched any glass and proposed the poses and paths, and r²SCAN+rVV10 refined the lowest, so it gives the structures, bond lengths and charges. The other functionals' energies are single points on those structures, with hybrids only where the slab has a gap. A lower pose or path may exist, and only a few sorts of first reaction were searched. On a layer those were up to three sorts at what is left of the surface, and one attack on the inhibitor.", "known_errors": "Such calculations failed our test of whether they predict a measured selectivity. A kinetic rule, which we fixed beforehand, turned their energies into a call of growth on one surface, on the other, or with no selectivity. It was right for 22 of 50 published cases (44%), where always saying “no selectivity” is right for 25. Of the 25 selective cases it got 6 and had 3 backwards, and it called 9 of the other 25 selective. Where all the functionals agreed it was right for 19 of 38. On 24 further cases it got 11, as does that same guess. This tests the slabs, the energies and that rule together, and says nothing of any one energy's accuracy. The simpler comparisons of rates that are given here weren't tested themselves, and neither they nor the methods' agreement should be read as a forecast of whether or where a film grows. Each surface is one small, ideal patch, which is taken to stay as it is. A rate is that of the most reactive site that was found, however scarce, so a face with few such sites can seem as reactive as one with many. Steps, grain boundaries, dirt, later reactions, the precursor's decomposition in the gas and the growth of nuclei are left out, so a ratio of first steps' rates isn't a film's selectivity. This method's transition states missed our check against measurements: r²SCAN+rVV10 put 18 of 19, mostly of small molecules on silicon and metals, lower against the gas than experiments do, and was off by 0.38 eV on average (76% of their mean size, or 3.7 decades in a rate at 250 °C), and rev-vdW-DF2 by 0.30 eV (59%). A second check judged r²SCAN+rVV10's mean errors by pass marks that we fixed beforehand. Its measurements are mostly of small molecules, and its desorptions mostly of weakly bound ones, near 200 K. The 55 free-energy barriers to desorption from metals were 22% off, mostly too high, which passes, but is no better than guessing one value for all (rev-vdW-DF2 was 30% off, mostly too low, and misses). Without Au and Ag r²SCAN+rVV10's error is 32%, which would miss. The 31 on bare oxides and graphite were 18% off, which passes (rev-vdW-DF2 was 29% off, and misses). The 20 prefactors of desorption were 1.5 decades off, mostly too high, which only just passes, but is no better than guessing one value for all. The 16 free-energy barriers to a first reaction on metals were 26% off, mostly too low, which misses (rev-vdW-DF2 was 26% off, mostly too low, and misses). The 14 free-energy barriers to a layer's decomposition on metals were 51% off, mostly too high, which misses, and is no better than guessing one value for all (rev-vdW-DF2 was 50% off, and misses). The worst was four times too high, in a perfect layer that left its fragments no free site, and 3 more layers gave no value. The 10 chances that a precursor reacts at a collision were 4.2 decades off, too high in 8, which misses, and is no better than guessing one value for all (rev-vdW-DF2 was 4.0 decades off, too high in 8, and misses). About half of those references are our estimates from the dose that saturates a face, whereas the calculation is for its best site. The 12 chances that H₂ or CH₄ reacts at a collision with a metal were 1.6 decades off, too high in 12, which passes (rev-vdW-DF2 was 1.0 decades off, too high in 10, and passes). The 43 full layers' densities were 27% off, which misses. On metals the outcome was right for 42 of 43 molecules that react on heating, and 18 of 27 that leave whole, which misses. Another 5 of its slowest cases hadn't ended. No rate was checked for a precursor of Mo, Ru or Hf, on a native oxide, or for any precursor on a layer. The SiO₂ slab isn't in its lowest form. The values here count from the slab as it was prepared, unless they say otherwise.", "definitions": "Energies are electronic ones, in eV, with no zero-point term. A binding energy, a top and a reaction energy count from the surface and the molecule apart, and are negative where they lie lower. A reaction's top is its highest saddle, or what stands in for one, and its products may lie higher still. Its barrier is that top above the whole molecule's bound state, as it's given. No barrier was searched between that state and the gas or a path's start, so the desorption barrier is taken as the binding's size. A reaction's values are those of the site where its path was followed, and its product may lie lower at another. A table of the fastest reaction's rates takes each method's own fastest at each temperature. But on a layer each reaction's way in from the gas was followed too, and gives the top where it's the harder step. A layer's loss counts from the intact layer, with any co-reactant apart. It's that of one of the better-held molecules, so a weaker one may go sooner, and the last ones later. A method that has no value for it is given r²SCAN+rVV10's in the fates. Those and the uptakes are a freshly dosed layer's, before any co-reactant. A star marks what is bound to the surface, and ·H a molecule or ligand that has taken up a hydrogen.", "rates": {"about": "Rates are by transition-state theory, from each named method's energies on r²SCAN+rVV10's structures, with a value for each temperature. The spread is the range of the methods' logarithms. rev-vdW-DF2 and optB88-vdW are close kin, so their agreement shows little. Gases are ideal, with their translation, rigid rotation, symmetry number and spin. Calculated vibrations are r²SCAN+rVV10's harmonic ones, of the whole molecule and of the surface's light atoms that it engages. A small imaginary one counts as real, and any under 50 cm⁻¹ is raised to that. Estimated vibrations come from a rule of ours, which turns a gas's rigid motions into soft vibrations and is fitted to calculated ones, so their prefactors are only typical ones. On 919 calculated states, most of them outside that fit, it misses the free energy's thermal part by 12% on average (about 13-fold in a rate at 280 °C), and by far more with bulky ligands, so it's shifted to match a like calculated state where there is one. For a bulky precursor that is bonded or reacting on an insulator's layer, that shift instead comes from fits of ours to how tightly its structure is held, made on about 4,000 calculated states. With each face left out in turn, they miss those states' thermal part by 5% on average (about threefold in a rate at 250 °C). They're less sure in the most crowded states, and at a top that is no saddle. On a conductor's layer the same fits are used, and are less sure, since they were made on insulators. They're corrected there by half of their mean miss on the clean face, for that precursor or else for others. Every site is taken to cover 0.2 nm², to match the calculated one, to ignore its neighbours and to trap each molecule that strikes it while it's empty. Desorption follows from that by detailed balance. “At once” marks a constant over kT/h, about 10¹³ s⁻¹, where this theory fails and no spread is given. A reaction's rate is how fast an unreacted site is converted for good, if that were its only reaction. A product can fall back until its by-product leaves, or until a further step uses it up, which is assumed to take a second. Only the time that a site spends unreacted is counted, so a rate can exceed that step's. A layer's group that leaves as a molecule counts as lost only once it's in the gas. An H atom that splits off an arriving molecule on a metal is assumed not to return. The rate includes the wait for a molecule, so it can't exceed the collisions, and methods that all reach that limit may still differ on the barrier. Tunnelling, other conformers and a weakly bound molecule's free gliding are left out, so the spread isn't the whole error. These are single steps on an ideal face, and not rates of growth.", "celsius": [150, 250, 350], "pressures_Pa": {"precursor": 10, "inhibitor": 100, "co-reactant": 100}}, "surfaces": {"Mo(110)": {"is": "bare Mo(110)", "work_function_eV": {"r²SCAN+rVV10": 4.74}}, "SiO₂": {"is": "amorphous SiO₂ with 4.1 OH per nm²", "note": "This is one patch of 1.5 nm² of one glass, whose sites differ from each other and from other patches'. It has strained small rings, and hollows about 5 Å deep.", "slab's_band_edges_from_the_vacuum_eV": {"r²SCAN+rVV10": {"highest_filled": -8.15, "lowest_empty": -1.93}, "HSE06-D3(BJ)": {"highest_filled": -9.09, "lowest_empty": -1.75}}}}, "precursor_on_the_clean_surfaces": {"Mo(110)": {"cell": "1.12 nm², 64 atoms before the gas, 3×3 k-points and 540 eV", "doubts": ["Some of these results are doubtful; see the notes after them."], "whole_molecule": {"held_by": "9 bonds between its C and the face's Mo, 4 bonds between its Mo and the face's Mo and 5 bonds between its O and the face's Mo", "shortest_distances_Å": {"its C to the face's Mo": 2.02, "its Mo to the face's Mo": 2.69, "its O to the face's Mo": 2.12}, "its_most_stretched_bond": "Mo–C, by 22%", "bader_charge_of_the_bound_molecule_e": -3.18, "binding_energy_eV": {"r²SCAN+rVV10": -5.35, "rev-vdW-DF2": -4.77, "optB88-vdW": -4.51, "spread": "0.84 eV (16%)"}, "vibrations": "calculated", "desorption": {"log10_prefactor_per_second_at_250_C": 20.0, "log10_rate_constant_per_second": {"r²SCAN+rVV10": [-44.3, -32.0, -23.7], "rev-vdW-DF2": [-37.4, -26.4, -19.0], "optB88-vdW": [-34.3, -23.9, -16.9], "spread": [10.0, 8.1, 6.8]}}}, "fastest_reaction_by_r²SCAN+rVV10_at_250_C": {"equation": "Mo(CO)₆ → Mo(CO)₅* + CO*", "doubts": ["Some of these results are doubtful; see the notes after them."], "sort": "scission of its Mo–CO bond", "lengths_at_its_top_Å": {"Mo–C, parting": 2.7}, "bader_charge_of_the_gas's_atoms_at_its_end_e": -3.06, "reaction_energy_eV": {"r²SCAN+rVV10": -5.92, "rev-vdW-DF2": -5.3, "optB88-vdW": -5.03, "spread": "0.89 eV (15%)"}, "vibrations": "calculated", "log10_prefactor_per_second_at_250_C": 12.5, "notes_on_the_results": {"doubts": ["One of its bonds parts where no saddle was located, so its saddle is that of another stage.", "Its reaction energy is that of a lower form of the product, to which no way was calculated."]}}, "notes_on_the_results": {"doubts": ["The bound molecule has a bond far longer than in the gas (Mo–C, by 22%), so it's only loosely called whole."]}}, "SiO₂": {"cell": "1.45 nm², 101 atoms before the gas, 1×1 k-points and 540 eV", "whole_molecule": {"held_by": "2 hydrogen bonds between its O and the face's H", "shortest_distances_Å": {"its O to the face's H": 1.9}, "bader_charge_of_the_bound_molecule_e": 0.0, "binding_energy_eV": {"r²SCAN+rVV10": -0.76, "rev-vdW-DF2": -0.64, "optB88-vdW": -0.95, "HSE06-D3(BJ)": -0.89, "ωB97M-V": -0.78, "spread": "0.31 eV (41%)"}, "vibrations": "calculated", "desorption": {"log10_prefactor_per_second_at_250_C": 17.6, "log10_rate_constant_per_second": {"r²SCAN+rVV10": [9.9, 11.4, 12.3], "rev-vdW-DF2": [11.3, 12.5, "at once"], "optB88-vdW": [7.5, 9.5, 10.8], "HSE06-D3(BJ)": [8.3, 10.1, 11.3], "ωB97M-V": [9.6, 11.1, 12.2], "spread": [3.8, 3.0, null]}}}, "fastest_reaction_by_r²SCAN+rVV10_at_250_C": {"equation": "Mo(CO)₆ → Mo(CO)₅* + CO", "sort": "loss of its CO to the gas", "lengths_at_its_top_Å": {"Mo–C, parting": 3.02, "Mo–O, forming": 2.88}, "reaction_energy_with_the_by_product_in_the_gas_eV": {"r²SCAN+rVV10": 0.25, "rev-vdW-DF2": 0.41, "optB88-vdW": 0.06, "HSE06-D3(BJ)": 0.16, "ωB97M-V": 0.05, "spread": "0.36 eV (144%)"}, "desorption_barrier_of_the_by_product_eV": {"r²SCAN+rVV10": 0.11, "rev-vdW-DF2": 0.09, "optB88-vdW": 0.14, "HSE06-D3(BJ)": 0.12, "ωB97M-V": 0.11, "spread": "0.05 eV (45%)"}, "vibrations": "calculated", "log10_prefactor_per_second_at_250_C": 13.3}}}, "inhibitor_on_the_clean_surfaces": {"Mo(110)": {"cell": "1.12 nm², 64 atoms before the gas, 3×3 k-points and 570 eV", "whole_molecule": {"held_by": "4 bonds between its C and the face's Mo and 3 bonds between its O and the face's Mo", "shortest_distances_Å": {"its C to the face's Mo": 2.16, "its O to the face's Mo": 2.1}, "its_most_stretched_bond": "O–C, by 14%", "bader_charge_of_the_bound_molecule_e": -1.72, "binding_energy_eV": {"r²SCAN+rVV10": -3.65, "rev-vdW-DF2": -3.14, "optB88-vdW": -3.2, "spread": "0.51 eV (14%)"}, "vibrations": "calculated", "desorption": {"log10_prefactor_per_second_at_250_C": 19.5, "log10_rate_constant_per_second": {"r²SCAN+rVV10": [-23.7, -15.4, -9.8], "rev-vdW-DF2": [-17.7, -10.5, -5.7], "optB88-vdW": [-18.3, -11.1, -6.2], "spread": [6.0, 4.9, 4.1]}}}, "fastest_reaction_by_r²SCAN+rVV10_at_250_C": {"equation": "Hhfac → C₅HF₆O₂* + H*, by C–H scission", "doubts": ["Some of these results are doubtful; see the notes after them."], "sort": "scission of one of its C–H bonds", "lengths_at_its_top_Å": {"C–H, parting": 1.42}, "bader_charge_of_the_gas's_atoms_at_its_end_e": -2.4, "vibrations": "calculated", "log10_prefactor_per_second_at_250_C": 13.5, "notes_on_the_results": {"doubts": ["By r²SCAN+rVV10 at 250 °C its H could return within a second, so its rate holds only if that H is carried off.", "Its reaction energy is that of a lower form of the product, to which no way was calculated."]}}, "other_reactions": [{"equation": "Hhfac → hfac* + H*, by O–H scission", "doubts": ["Some of these results are doubtful; see the notes after them."], "notes_on_the_results": {"doubts": ["Another proposed path, which might be lower, came to nothing in DFT.", "Its reaction energy is that of a lower form of the product, to which no way was calculated."]}}]}, "SiO₂": {"cell": "1.45 nm², 101 atoms before the gas, 1×1 k-points and 570 eV", "whole_molecule": {"held_by": "1 hydrogen bond between its O and the face's H", "shortest_distances_Å": {"its O to the face's H": 1.84}, "bader_charge_of_the_bound_molecule_e": 0.0, "binding_energy_eV": {"r²SCAN+rVV10": -0.92, "rev-vdW-DF2": -0.8, "optB88-vdW": -1.08, "HSE06-D3(BJ)": -0.84, "ωB97M-V": -0.91, "spread": "0.28 eV (30%)"}, "vibrations": "calculated", "desorption": {"log10_prefactor_per_second_at_250_C": 18.2, "log10_rate_constant_per_second": {"r²SCAN+rVV10": [8.7, 10.5, 11.8], "rev-vdW-DF2": [10.1, 11.7, 12.7], "optB88-vdW": [6.8, 9.0, 10.5], "HSE06-D3(BJ)": [9.7, 11.3, 12.4], "ωB97M-V": [8.8, 10.6, 11.8], "spread": [3.3, 2.7, 2.2]}}}, "fastest_reaction_by_r²SCAN+rVV10_at_250_C": {"equation": "OH* + Hhfac → hfac* + H₂O", "sort": "condensation of its O–H with the face's O–H group", "lengths_at_its_top_Å": {"O–H, parting": 1.34, "Si–O, parting": 1.76, "H–O, forming": 1.1, "Si–O, forming": 2.14}, "reaction_energy_with_the_by_product_in_the_gas_eV": {"r²SCAN+rVV10": 0.0, "rev-vdW-DF2": 0.1, "optB88-vdW": -0.19, "HSE06-D3(BJ)": 0.01, "ωB97M-V": -0.12, "spread": "0.29 eV"}, "desorption_barrier_of_the_by_product_eV": {"r²SCAN+rVV10": 0.39, "rev-vdW-DF2": 0.31, "optB88-vdW": 0.36, "HSE06-D3(BJ)": 0.31, "ωB97M-V": 0.35, "spread": "0.08 eV (21%)"}, "vibrations": "calculated", "log10_prefactor_per_second_at_250_C": 10.7}, "other_reactions": [{"equation": "Hhfac → hfac* + H*, by O–H scission, opening one of the face's Si–O bonds", "notes_on_the_results": {"doubts": ["At 250 °C its product mostly falls back."]}}]}}, "inhibitor_layers": {"Mo(110)": {"form": "a layer of C₅HO₂F₆ from Hhfac, held by C–Mo, O–Mo and F–Mo bonds (Hhfac → C₅HO₂F₆* + ½ H₂)", "molecules_in_the_cell": 4, "molecules_per_nm2": 2.6, "height_Å": 4.6, "bonds_to_the_face": {"O–Mo": {"for_each_molecule": 4.0, "mean_Å": 2.14}, "C–Mo": {"for_each_molecule": 3.2, "mean_Å": 2.35}, "F–Mo": {"for_each_molecule": 0.5, "mean_Å": 2.43}}, "share_of_the_face_hidden_from_above": 0.97, "widest_opening_from_above_Å": 1.3, "widest_opening_with_one_missing_Å": 3.6, "energy_of_adding_the_first_eV": {"r²SCAN+rVV10": -4.28, "rev-vdW-DF2": -3.86, "optB88-vdW": -3.94, "spread": "0.42 eV (10%)"}, "loss_by_H₂": {"equation": "C₅HF₆O₂* + H₂ → Hhfac + H*", "doubts": ["Some of these results are doubtful; see the notes after them."], "note": "In r²SCAN+rVV10 its top is crossed far faster than this, and the rate is set by the escape of what leaves.", "reaction_energy_with_the_by_product_adsorbed_eV": {"r²SCAN+rVV10": -0.2, "rev-vdW-DF2": -0.03, "optB88-vdW": 0.05, "spread": "0.25 eV (125%)"}, "reaction_energy_with_the_by_product_in_the_gas_eV": {"r²SCAN+rVV10": 3.07, "rev-vdW-DF2": 2.56, "optB88-vdW": 2.83, "spread": "0.51 eV (17%)"}, "vibrations": "calculated", "log10_rate_per_molecule_per_second": {"r²SCAN+rVV10": [-33.4, -23.0, -16.0], "rev-vdW-DF2": [-24.8, -16.1, -10.6], "optB88-vdW": [-27.3, -18.1, -12.7], "spread": [8.6, 6.9, 5.4]}, "notes_on_the_results": {"doubts": ["Its path passes through a minimum at -1.37 eV in r²SCAN+rVV10, and its rate includes the wait there, with another state's vibrations standing in for that minimum's.", "The layer is crowded, in that its weakest molecule gains 1.4 eV less than a lone one in r²SCAN+rVV10. Any one molecule's loss can relieve that, so a fast loss may only thin the layer."]}}}, "SiO₂": {"form": "a layer of C₅HO₂F₆ from Hhfac, held by O–Si bonds, in place of some of the face's OH (Hhfac + OH* → C₅HO₂F₆* + H₂O)", "molecules_in_the_cell": 4, "molecules_per_nm2": 2.8, "height_Å": 4.3, "bonds_to_the_face": {"O–Si": {"for_each_molecule": 1.0, "mean_Å": 1.66}}, "hydrogen_bonds": {"the face's O–H to its O": {"for_each_molecule": 0.5, "mean_Å": 1.79}}, "share_of_the_face_hidden_from_above": 0.89, "widest_opening_from_above_Å": 2.5, "widest_opening_with_one_missing_Å": 3.8, "face's_protons_left_in_the_cell": {"O–H": 2}, "energy_of_adding_the_first_eV": {"r²SCAN+rVV10": 0.0, "rev-vdW-DF2": 0.1, "optB88-vdW": -0.19, "HSE06-D3(BJ)": 0.01, "ωB97M-V": -0.12, "spread": "0.29 eV"}, "notes_on_the_results": {"doubts": ["By r²SCAN+rVV10 this form wouldn't be taken up in 100 s at 100 Pa and then stay for a second, between 100 and 300 °C, so the layer may not form.", "At 200 °C, with the inhibitor at 100 Pa and what it gives off at 0.1 Pa, this layer's free energy is about 0.9 eV a cell above that of a layer of 1 molecule, by r²SCAN+rVV10 and a lone molecule's thermal terms. So it would fill only with more of the inhibitor, or less of that gas."]}}}, "precursor_on_a_full_layer": {"Mo(110)": {"cell": "1.54 nm², with 144 atoms in the slab and its layer, 2×2 k-points and a cutoff of 570 eV", "whole_molecule": {"held_by": "no bond or hydrogen bond, going by distances", "shortest_distances_Å": {"its O to an inhibitor's F": 2.86}, "height_of_its_Mo_above_the_undisturbed_layer's_highest_heavy_atom_Å": 2.1, "bader_charge_of_the_bound_molecule_e": 0.02, "binding_energy_eV": {"r²SCAN+rVV10": -0.49, "rev-vdW-DF2": -0.31, "optB88-vdW": -0.55, "spread": "0.24 eV (49%)"}, "vibrations": "estimated", "desorption": {"log10_prefactor_per_second_at_250_C": 16.4, "log10_rate_constant_per_second": {"r²SCAN+rVV10": [11.9, 12.8, "at once"], "rev-vdW-DF2": ["at once", "at once", "at once"], "optB88-vdW": [11.2, 12.2, 12.9]}}}, "fastest_reaction_by_r²SCAN+rVV10_at_250_C": {"equation": "[C₅HF₆O₂]* + Mo(CO)₆ → [C₅HF₆O₂]Mo(CO)₅* + CO, where the inhibitor's group is in square brackets", "doubts": ["Its way in between the inhibitors wasn't followed all the way from the gas, and may have a higher point.", "Its by-product was started where a simple model of dispersion holds it well, so it may bind more strongly elsewhere on the surface.", "Some of these results are doubtful; see the notes after them."], "sort": "an attack at a lone pair of the inhibitor's O", "lengths_at_its_top_Å": {"Mo–C, parting": 2.99, "Mo–O, forming": 2.83}, "reaction_energy_with_the_by_product_in_the_gas_eV": {"r²SCAN+rVV10": 2.7, "rev-vdW-DF2": 2.82, "optB88-vdW": 2.51, "spread": "0.31 eV (11%)"}, "desorption_barrier_of_the_by_product_eV": {"r²SCAN+rVV10": 0.17, "rev-vdW-DF2": 0.14, "optB88-vdW": 0.22, "spread": "0.08 eV (47%)"}, "vibrations": "estimated", "log10_prefactor_per_second_at_250_C": 12.1, "notes_on_the_results": {"doubts": ["Its saddle wasn't followed down to the reactants and the products."]}}}, "SiO₂": "It wasn't calculated, since this layer isn't shown to stay at any of these temperatures, by any of the methods."}, "precursor_on_a_layer_with_one_molecule_missing": {"Mo(110)": {"cell": "1.54 nm², with 130 atoms in the slab and its layer, 2×2 k-points and a cutoff of 570 eV", "not_searched": ["No further reaction was searched, since in the learned potential the precursor reacts freely with the face itself."], "whole_molecule": {"held_by": "bonding of its O to the face's Mo", "shortest_distances_Å": {"its O to the face's Mo": 2.26}, "height_of_its_Mo_above_the_undisturbed_layer's_highest_heavy_atom_Å": 1.0, "bader_charge_of_the_bound_molecule_e": -0.02, "binding_energy_eV": {"r²SCAN+rVV10": -1.04, "rev-vdW-DF2": -0.75, "optB88-vdW": -1.02, "spread": "0.29 eV (28%)"}, "vibrations": "estimated", "desorption": {"log10_prefactor_per_second_at_250_C": 16.9, "log10_rate_constant_per_second": {"r²SCAN+rVV10": [4.9, 7.2, 8.7], "rev-vdW-DF2": [8.3, 9.9, 11.0], "optB88-vdW": [5.0, 7.3, 8.8], "spread": [3.4, 2.7, 2.3]}}}}, "SiO₂": "It wasn't calculated, since this layer isn't shown to stay at any of these temperatures, by any of the methods."}, "comparison": {"about": "These are calculated steps on ideal slabs, and no forecast of whether or where a film grows, even where the methods agree. A rule that we built on such steps called 22 of 50 published cases of selective deposition rightly (44%), where always saying “no selectivity” gets 25. What follows comes from the same states as the rates above. The precursor's uptake is how often an empty site gains it for at least a second. Where the bound molecule stays that long, every collision is assumed to count, less any that a calculated saddle before that state turns back. Otherwise it's the collisions times the chance of its likeliest reaction that leaves its central atom there. It has a range where a product can fall back or carry that atom off, or where the whole molecule, if it ignored its neighbours, would fill most sites but leaves within a second, as the further step that uses that state up takes a second or no time. Where r²SCAN+rVV10 has a by-product leave within that second, its calculated exit is the further step, and gives no range. By our own criterion the inhibitor stays where a lone molecule takes the layer's form within 100 s at 100 Pa, and then can't return to the gas within a second. A form that loses an H to a metal, or an acidic one to a bare metallic nitride's N or a metal's adsorbed O (whose hop to the metal is assumed), stays instead unless it's over 0.2 eV uphill in free energy, with that H adsorbed or gone as H₂ at 0.1 Pa, and always where we lack the H's energy. The layer is then taken to be complete, unless heat removes one of its molecules, or takes one over the top of a scission on a metal (other than a β hydrogen's), within a second, which may only thin it, and the precursor then has no rate. Nor has it where a form that wouldn't last crosses such a top, or loses one of two fragments other than H, sooner than it returns to the gas. Otherwise, where no form stays the surface is taken to be clean, though a few molecules may still break there, and where only another form does, whose layer wasn't calculated, the precursor has no rate. A layer is full by our own cut-off on what a further molecule gains, and a missing molecule's site is as it was before the inhibitor came. Further bonds, cross-links and reactions of a molecule's leftover ligands are left out, and only a few sorts of loss were searched. A form that has given off a by-product is assumed not to return, though on a hydroxylated oxide it might, by taking a neighbouring OH's proton.", "the_inhibitor's_fate": {"Mo(110)": {"note": "These leave out its decomposition, which has no calculated rate.", "r²SCAN+rVV10": ["stays unless it decomposes", "stays unless it decomposes", "stays unless it decomposes"], "rev-vdW-DF2": ["stays unless it decomposes", "stays unless it decomposes", "stays unless it decomposes"], "optB88-vdW": ["stays unless it decomposes", "stays unless it decomposes", "stays unless it decomposes"]}, "SiO₂": {"r²SCAN+rVV10": ["reacts too slowly to stay", "reacts too slowly to stay", "reacts too slowly to stay"], "rev-vdW-DF2": ["reacts too slowly to stay", "reacts too slowly to stay", "reacts too slowly to stay"], "optB88-vdW": ["reacts too slowly to stay", "reacts too slowly to stay", "reacts too slowly to stay"], "HSE06-D3(BJ)": ["reacts too slowly to stay", "reacts too slowly to stay", "reacts too slowly to stay"], "ωB97M-V": ["reacts too slowly to stay", "reacts too slowly to stay", "reacts too slowly to stay"]}}, "log10_of_the_precursor's_uptake_on_Mo(110)_over_that_on_SiO₂": {"without the inhibitor": {"r²SCAN+rVV10": [9.9, 8.8, 8.1], "rev-vdW-DF2": [11.6, 10.3, 9.3], "optB88-vdW": [7.1, 6.6, 6.2], "spread": [4.5, 3.7, 3.1]}}, "at_250_C": {"the inhibitor": "By r²SCAN+rVV10, on Mo(110) the inhibitor stays unless it decomposes, and on SiO₂ it reacts too slowly to stay. On Mo(110) the layer's form comes from scission of its O–H bond, but a lone molecule mostly reacts by scission of one of its C–H bonds, from which no way to that form was calculated. On Mo(110) no rate is given for the layer's loss by heat. On SiO₂ the inhibitor would react in about 10^4.7 s, so a longer dose or a slightly lower barrier would leave some of it. The film's own surface is like Mo(110), so in this model further doses of the inhibitor would fare on the film as they do there.", "without the inhibitor": "By r²SCAN+rVV10, on Mo(110) the precursor binds by 5.4 eV and stays, and is assumed to be taken up at every collision, which is an upper limit, as any barrier on its way in is left out. On Mo(110) its bound state already has a bond far longer than in the gas, and so is partly reacted. On SiO₂ the precursor is taken up by reacting (Mo(CO)₆ → Mo(CO)₅* + CO), at about 10^-5 s⁻¹. Its calculated uptake is at least tenfold faster on Mo(110) by all 3 methods."}}, "run_times": {"about": "Measured hours of all the calculations that this pair draws on, most of which other records share. A card is a GPU.", "programs": ["dft", "dft", "PET-MAD-S 1.6.0", "dft-python", "simple-dftd3 1.7"], "r²SCAN+rVV10": {"core_hours": 1545.04, "card_hours": 0.4}, "rev-vdW-DF2": {"core_hours": 191.07}, "optB88-vdW": {"core_hours": 178.94}, "HSE06-D3(BJ)": {"core_hours": 0.1, "card_hours": 0.11}, "ωB97M-V": {"core_hours": 0.26, "card_hours": 0.27}, "searches, and other runs": {"core_hours": 453.94, "card_hours": 0.25}}}